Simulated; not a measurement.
{"formula": "Ni2RhAu", "space_group": "P4/mmm", "property": "orbital make-up of the electronic states", "method": {"name": "r²SCAN, with Löwdin's projections of the states", "program": "our DFT code", "known_error": "In our tests on 61 crystals, our DFT code and VASP agreed within 0.05 eV on a centre and 1 point on a share nine times in ten, but another choice of orbitals often changes a share by 10 to 60% of itself, and typically moves a centre by 0.1 eV, or by 0.3 for an early metal's d and 0.7 for a metal's p."}, "notes": ["Our DFT code projects the states on free atoms' orbitals, made orthogonal by Löwdin's method, and our own script averages over energy, so counts and shares are approximate.", "A shell's centre is the mean energy of the middle 80% of its filled states, over all its element's atoms, and its marks are the means around their 10% and 90% points. Its count includes its share of the bonds, so a formally empty shell has one too.", "Energies are from the Fermi level, and states are counted down to −12 eV. A shell may have gaps between its marks, so its centre is a mean and needn't be a level. Weight in a distant band can pull a mark far out, and the centre too.", "Densities of states are of both spins, and are converged to about 5%, except beside narrow peaks and in dips. Those at the Fermi level are averaged over about 0.1 eV, so beside a steep edge they take in its tail.", "The rest of the states lies in shells that aren't named, such as most elements' outer s, or in no orbital, as between the atoms. Most metals' empty p shells aren't projected on, so their neighbours' counts and shares take in part of that weight.", "These states are calculated without spin–orbit coupling, which would split Au 5d.", "The remaining notes are on the crystal's structure and ground state.", "The magnetic orders were compared without spin–orbit coupling, which is strong on Rh, and can change which is lowest.", "r²SCAN can give a metal moments that are too large, or that the real one lacks, and can choose the wrong order."], "caution": "The crystal's structure or ground state is in some doubt; see the notes after the results.", "values": {"filled_shells": {"Ni 3d": {"electrons_per_atom": 8.8, "centre_eV": -1.87, "lower_mark_eV": -4.0, "upper_mark_eV": -0.5}, "Rh 4d": {"electrons_per_atom": 8.3, "centre_eV": -2.98, "lower_mark_eV": -5.1, "upper_mark_eV": -0.6}, "Au 5d": {"electrons_per_atom": 9.7, "centre_eV": -4.88, "lower_mark_eV": -6.7, "upper_mark_eV": -2.2}}, "states_at_the_fermi_level_per_eV_per_atom": 0.78, "mean_states_per_eV_per_atom_in_ranges_from_the_fermi_level": {"−1.5 to 0 eV": 1.7, "−0.3 to 0 eV": 1.02, "0 to 0.3 eV": 0.8, "0 to 1.5 eV": 0.63}, "shares_at_the_fermi_level_percent": {"Ni 3d": 60, "Rh 4d": 24, "Au 5d": 5, "the rest": 12}, "states_at_the_fermi_level_per_eV_per_atom_of_its_element": {"Ni 3d": 0.94, "Rh 4d": 0.75, "Au 5d": 0.14}}, "structure": {"cell": {"a": 2.711, "c": 7.216}, "sites": [["Ni", "2g", 0, 0, 0.2349], ["Rh", "1c", 0.5, 0.5, 0], ["Au", "1d", 0.5, 0.5, 0.5]], "relaxed_in": "r²SCAN", "starting_structure": "a calculated one from the Alexandria database"}, "ground_state": {"method": "r²SCAN", "program": "our DFT code", "energy_above_hull_meV_per_atom": 74, "magnetic_order": "ferromagnetic", "kind_of_order_is_decided_in_this_method": false}, "notes_on_the_results": {"notes": ["Within 1.5 eV of the Fermi level the density of states, per eV and atom and averaged over about 0.1 eV, is highest (2.19) at −1.20 eV. Within 1.5 eV of the Fermi level it is lowest (0.27) at the upper end of that range.", "The remaining notes are on the crystal's structure and ground state.", "The magnetic order is undecided, since the lowest states are too close to rank with confidence."]}, "run_times": {"this_property": ["Our DFT code, r²SCAN single point with density of states (4 atoms, 845 k-points, 5,184-point k-mesh for the density of states, spin-polarised): 48 s on 4 vCPUs (AMD EPYC)."]}}